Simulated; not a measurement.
{"material": "amorphous Ta₀.₈Ga₀.₂O₂.₃ on 4H-SiC", "family": "amorphous insulators on GaN and silicon carbide", "design": {"channel": "4H-SiC", "host": "Ta", "guest": "Ga", "share": 0.2, "nitrogen": 0}, "what": "one cell of amorphous Ta₀.₈Ga₀.₂O₂.₃", "formula": "Ga6Ta24O69", "method": "Quenched from the melt with the learned potential PET-MAD, which also gave the vibrations, and relaxed with its cell in r²SCAN (our DFT code). The gap with vibrations is from one snapshot, so its difference from the gap at rest is noisy. A gap is at Γ. It passes over one filled level for every 20 anions, and up to as many empty ones that are spread over fewer than ten atoms. The optical permittivity is from r²SCAN in VASP.", "check_against_measurements": {"summary": "Barriers for holes were compared with 18 photoemission values from three groups, mostly of simple oxides on GaN. A change of insulator within one group's values was 0.63 eV off, against 1.03 eV for predicting no change, but among the metal oxides alone it was hardly better than predicting no change. Barriers for electrons failed the same check (1.6 eV off, no better than no change), and oxynitrides, the interface's own dipole and the other properties are unchecked.", "properties": {"barrier for holes": {"bar": "missed, with an error in a change of 0.63 eV, where 0.5 was allowed and predicting no change gives 1.03", "least_change_taken_as_resolved": "0.65 eV"}}, "failed": {"barrier for electrons": "an error in a change of 1.63 eV, against a bar of 0.50 and 1.60 for predicting no change"}}, "known_limit": "Against 12 measured cases on GaN and SiC, ten of this method's conduction edges were within about 0.8 eV, as often high as low. MgO's was about 3 eV too low, and that of an oxide of Al and Ti 1.5 eV too high. So a change in the barrier for electrons between insulators was no better than predicting none.", "caveats": ["By our own rule, a cell is partly crystallised if its cations' strongest Bragg peak is over half a perfect crystal's. Glassy ones have 0.15 to 0.4 of it, and some lie between.", "The hybrid's gaps of these glasses can miss those of real films by about 2 eV either way. Silica's is 9.9 eV against a measured 8.9 (Afanas'ev and Stesmans, 2000), and MgO's barriers on GaN are 2.3 eV for holes and 0.1 for electrons, against a measured 1.2 and 2.8 (Supardan and colleagues, 2019)."], "quench_ps": 14.4, "partly_crystallised": false, "density_g_cm3": 6.15, "optical_permittivity_zz": 3.545, "gap_ev": {"r2scan": 3.98, "hse06": 5.064, "dielectric_dependent_pbe0": 6.133, "dielectric_dependent_pbe0_with_vibrations": 5.909}, "cations": {"Ga": {"anions_around": 4.167, "median_bond_angstrom": 1.844}, "Ta": {"anions_around": 5.417, "median_bond_angstrom": 1.949}}, "largest_force_left_ev_angstrom": 0.041, "structure_from_learned_potential": {"lattice_angstrom": [[11.645, 0.0, 0.0], [0.0, 11.645, 0.0], [0.0, 0.0, 11.645]], "sites_fractional": [["Ga", 0.6692, 0.5964, 0.2087], ["O", 0.3952, 0.3882, 0.7966], ["O", 0.003, 0.3777, 0.3925], ["O", 0.7672, 0.7141, 0.8086], ["Ta", 0.732, 0.2006, 0.2336], ["Ta", 0.4768, 0.9503, 0.6519], ["Ta", 0.6037, 0.7061, 0.7689], ["Ta", 0.1558, 0.7864, 0.0941], ["O", 0.7859, 0.5794, 0.0936], ["O", 0.5893, 0.8724, 0.7309], ["O", 0.0776, 0.2783, 0.5729], ["Ta", 0.8874, 0.0191, 0.673], ["O", 0.5766, 0.714, 0.154], ["O", 0.4285, 0.8312, 0.5327], ["O", 0.398, 0.5397, 0.9708], ["Ta", 0.2592, 0.8209, 0.5685], ["Ta", 0.563, 0.7155, 0.4509], ["O", 0.2529, 0.1645, 0.9604], ["Ga", 0.5339, 0.459, 0.7951], ["O", 0.1696, 0.9446, 0.1089], ["O", 0.9096, 0.1065, 0.9833], ["O", 0.2708, 0.955, 0.8948], ["O", 0.5735, 0.2386, 0.1985], ["O", 0.7534, 0.3328, 0.3286], ["O", 0.5484, 0.0354, 0.5399], ["Ga", 0.9683, 0.4628, 0.8832], ["O", 0.6233, 0.5607, 0.893], ["O", 0.9308, 0.8723, 0.7372], ["Ta", 0.9372, 0.2524, 0.0515], ["Ta", 0.308, 0.0238, 0.0541], ["Ga", 0.4388, 0.4779, 0.1056], ["O", 0.6289, 0.6993, 0.5958], ["O", 0.8635, 0.8668, 0.9764], ["O", 0.3492, 0.8384, 0.7217], ["Ta", 0.2848, 0.477, 0.8715], ["Ta", 0.2718, 0.6072, 0.3341], ["O", 0.8205, 0.315, 0.5511], ["Ta", 0.531, 0.82, 0.0489], ["O", 0.0836, 0.2362, 0.1123], ["O", 0.1656, 0.3855, 0.7903], ["Ta", 0.2398, 0.2773, 0.1033], ["O", 0.6461, 0.4104, 0.6969], ["O", 0.2754, 0.7478, 0.9967], ["O", 0.3517, 0.529, 0.2216], ["O", 0.3023, 0.1313, 0.1694], ["O", 0.6001, 0.3371, 0.9399], ["Ta", 0.5443, 0.2208, 0.041], ["O", 0.2114, 0.7185, 0.4601], ["O", 0.5948, 0.4779, 0.1289], ["O", 0.6496, 0.611, 0.3615], ["O", 0.9911, 0.3004, 0.8992], ["O", 0.1019, 0.1588, 0.3883], ["Ta", 0.8014, 0.4233, 0.6645], ["O", 0.417, 0.6547, 0.3975], ["O", 0.9263, 0.1676, 0.7286], ["Ta", 0.7126, 0.4647, 0.9933], ["Ta", 0.7799, 0.0096, 0.9658], ["O", 0.8076, 0.4458, 0.8598], ["O", 0.2439, 0.6256, 0.8122], ["O", 0.978, 0.6175, 0.8686], ["O", 0.2296, 0.4798, 0.4334], ["O", 0.4095, 0.319, 0.0772], ["O", 0.9607, 0.419, 0.7164], ["O", 0.7078, 0.0828, 0.3321], ["O", 0.9809, 0.4485, 0.0567], ["O", 0.0186, 0.0291, 0.5779], ["Ta", 0.2305, 0.7887, 0.8334], ["O", 0.8676, 0.5414, 0.2981], ["Ta", 0.17, 0.3298, 0.4096], ["Ga", 0.6688, 0.9908, 0.4512], ["O", 0.6522, 0.9164, 0.0297], ["Ta", 0.9166, 0.767, 0.8587], ["O", 0.8212, 0.5297, 0.544], ["Ta", 0.8555, 0.4229, 0.416], ["O", 0.765, 0.0226, 0.8123], ["O", 0.1471, 0.7989, 0.6861], ["O", 0.008, 0.7094, 0.1129], ["Ta", 0.9734, 0.562, 0.1724], ["O", 0.5135, 0.7628, 0.9029], ["O", 0.2164, 0.4098, 0.0093], ["Ta", 0.152, 0.1153, 0.529], ["O", 0.4915, 0.6013, 0.7294], ["O", 0.6936, 0.1286, 0.0602], ["O", 0.4104, 0.9071, 0.1112], ["O", 0.7836, 0.9985, 0.5584], ["O", 0.2237, 0.7351, 0.2281], ["O", 0.1706, 0.1456, 0.719], ["O", 0.7901, 0.3336, 0.0743], ["Ga", 0.283, 0.0981, 0.8166], ["O", 0.084, 0.8097, 0.913], ["O", 0.886, 0.1772, 0.1946], ["Ta", 0.0588, 0.2755, 0.7327], ["O", 0.4611, 0.0957, 0.9912], ["O", 0.4112, 0.0715, 0.7338], ["O", 0.2282, 0.3263, 0.2593], ["O", 0.2702, 0.2374, 0.4969], ["O", 0.1062, 0.5494, 0.2514], ["O", 0.2416, 0.9739, 0.5226], ["O", 0.6263, 0.8503, 0.3953]]}, "structure_after_r2scan": {"lattice_angstrom": [[11.989, -0.108, -0.087], [-0.108, 11.614, -0.056], [-0.087, -0.056, 11.375]], "sites_fractional": [["Ga", 0.6705, 0.5962, 0.2094], ["O", 0.4018, 0.3915, 0.7847], ["O", 0.0048, 0.3779, 0.3848], ["O", 0.7635, 0.7266, 0.8141], ["Ta", 0.7349, 0.2057, 0.2302], ["Ta", 0.4744, 0.9547, 0.6521], ["Ta", 0.6042, 0.7141, 0.7718], ["Ta", 0.1556, 0.7852, 0.0941], ["O", 0.7815, 0.5748, 0.0961], ["O", 0.5766, 0.8788, 0.7462], ["O", 0.069, 0.2764, 0.5681], ["Ta", 0.8868, 0.0158, 0.6709], ["O", 0.5781, 0.7145, 0.1645], ["O", 0.42, 0.8494, 0.5285], ["O", 0.3986, 0.5371, 0.9684], ["Ta", 0.2571, 0.8251, 0.5665], ["Ta", 0.5636, 0.7214, 0.4437], ["O", 0.2542, 0.1593, 0.9594], ["Ga", 0.5362, 0.4629, 0.776], ["O", 0.1787, 0.9418, 0.1152], ["O", 0.9063, 0.113, 0.9825], ["O", 0.2675, 0.9506, 0.8938], ["O", 0.5785, 0.2416, 0.2016], ["O", 0.7592, 0.3435, 0.3232], ["O", 0.5578, 0.0424, 0.5515], ["Ga", 0.9615, 0.4637, 0.8873], ["O", 0.6276, 0.5563, 0.8849], ["O", 0.9342, 0.8722, 0.7382], ["Ta", 0.9408, 0.2565, 0.0572], ["Ta", 0.3139, 0.0187, 0.0552], ["Ga", 0.4402, 0.474, 0.1053], ["O", 0.6257, 0.7208, 0.5941], ["O", 0.8698, 0.8733, 0.9851], ["O", 0.3465, 0.828, 0.7227], ["Ta", 0.291, 0.4726, 0.8631], ["Ta", 0.2756, 0.6045, 0.3342], ["O", 0.826, 0.3133, 0.5502], ["Ta", 0.5374, 0.8228, 0.0586], ["O", 0.0869, 0.2343, 0.1106], ["O", 0.1769, 0.3718, 0.7827], ["Ta", 0.2406, 0.2727, 0.1008], ["O", 0.6494, 0.4108, 0.686], ["O", 0.2712, 0.743, 0.9965], ["O", 0.3539, 0.5254, 0.2216], ["O", 0.3071, 0.1304, 0.1703], ["O", 0.6007, 0.3313, 0.941], ["Ta", 0.5416, 0.2182, 0.0432], ["O", 0.2171, 0.7121, 0.4626], ["O", 0.5929, 0.4778, 0.1274], ["O", 0.6535, 0.615, 0.366], ["O", 0.9951, 0.3038, 0.9009], ["O", 0.0989, 0.1595, 0.3772], ["Ta", 0.8031, 0.4204, 0.6679], ["O", 0.4201, 0.6585, 0.3986], ["O", 0.9258, 0.1638, 0.729], ["Ta", 0.7081, 0.4593, 0.9923], ["Ta", 0.7817, 0.0113, 0.969], ["O", 0.8067, 0.4383, 0.8584], ["O", 0.2397, 0.6179, 0.8066], ["O", 0.9645, 0.6192, 0.873], ["O", 0.2332, 0.4777, 0.436], ["O", 0.411, 0.3144, 0.0768], ["O", 0.9641, 0.4198, 0.7185], ["O", 0.7096, 0.0908, 0.3342], ["O", 0.9804, 0.4493, 0.0637], ["O", 0.0073, 0.0271, 0.566], ["Ta", 0.228, 0.7824, 0.8315], ["O", 0.8772, 0.5534, 0.3099], ["Ta", 0.1677, 0.3288, 0.4099], ["Ga", 0.6654, 0.9964, 0.4514], ["O", 0.6598, 0.9154, 0.037], ["Ta", 0.9145, 0.7713, 0.8645], ["O", 0.8275, 0.5295, 0.5507], ["Ta", 0.8638, 0.4239, 0.4182], ["O", 0.7654, 0.0184, 0.8122], ["O", 0.1458, 0.8034, 0.6842], ["O", 0.009, 0.711, 0.1222], ["Ta", 0.979, 0.5645, 0.183], ["O", 0.5179, 0.7552, 0.9138], ["O", 0.224, 0.4044, 0.0042], ["Ta", 0.1399, 0.1114, 0.5224], ["O", 0.4969, 0.607, 0.7205], ["O", 0.6927, 0.1311, 0.0596], ["O", 0.4142, 0.9047, 0.1144], ["O", 0.7802, 0.991, 0.5582], ["O", 0.227, 0.7304, 0.2284], ["O", 0.1568, 0.1371, 0.7158], ["O", 0.793, 0.3336, 0.0728], ["Ga", 0.2701, 0.0922, 0.8113], ["O", 0.084, 0.8043, 0.9174], ["O", 0.887, 0.181, 0.1989], ["Ta", 0.0563, 0.2759, 0.7324], ["O", 0.461, 0.0897, 0.9906], ["O", 0.3918, 0.0693, 0.7228], ["O", 0.2304, 0.3257, 0.2593], ["O", 0.259, 0.2357, 0.5027], ["O", 0.1114, 0.5496, 0.2569], ["O", 0.2249, 0.9721, 0.5107], ["O", 0.614, 0.8606, 0.3845]]}, "run_times": ["r²SCAN and HSE06 on the channel's crystal in our DFT code (8 atoms): 8 s on 16 vCPUs (Intel Xeon).", "melt, quench and vibrations of the glass with PET-MAD, 6 runs (99 atoms): 1,839 to 2,091 s each on 4 vCPUs (AMD EPYC).", "r²SCAN relaxation of the glass in our DFT code, 6 runs (99 atoms): 209 to 669 s each on 16 vCPUs (AMD EPYC, Intel Xeon).", "levels of the glass in our DFT code, once with HSE06 and twice with dielectric-dependent PBE0, 6 runs (99 atoms): 285 to 848 s each on 16 vCPUs (AMD EPYC).", "melt and quench of the insulator on the channel with PET-MAD, 10 runs (279 atoms): 1,300 to 1,886 s each on 16 vCPUs (AMD EPYC).", "r²SCAN relaxation of the stack in our DFT code, 10 runs (375 atoms): 225 to 409 s each on 16 vCPUs (AMD EPYC)."]}